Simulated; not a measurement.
{"formula": "LaV2O6(IO3)", "space_group": "Pbcm", "property": "point defect", "of": {"defect": "interstitial O"}, "method": {"name": "r²SCAN supercell at one k-point, searched from several starting structures in PBEsol, relaxed in VASP, given its energies by single points in our DFT code, corrected for its size, and set against HSE06's band edges", "program": "VASP 6.6.1 for the supercells' structures, with our DFT code for their energies, our DFT code for the band edges and the permittivity, and pydefect 0.10.1 for the correction", "known_error": "This sort of defect wasn't checked systematically, but donors' levels deeper than 0.1 eV were 0.4 eV from measured ones on average, and anion vacancies' 0.6 eV; formation energies were 0.5 eV off for Schottky and Frenkel pairs, nearly all in halides, and a like calculation of neutral oxygen vacancies was 0.8 eV off. All those tests but the oxygen vacancies' had VASP's energies for the supercells, and not our DFT code's. The cells weren't relaxed again in our DFT code, which would usually change the energies only slightly. A capture's relaxation and emission peak are more sensitive to that."}, "notes": ["Charges from +4 to −2 were calculated, in a supercell of 104 atoms whose images lie 10.2 Å apart. There, at one mean-value k-point, away from Γ, VASP relaxed 25 defect structures with PBEsol, and then, with r²SCAN, the best at each charge that the defect held. A relaxation stops, often at its first step in the second functional, once it is predicted to gain under 4 meV more in the first or 8 meV in the second, and that gain is counted. One that runs out of steps may have up to 50 meV left. The size correction (after Kumagai and Oba) uses a static permittivity of 12 to 22 by axis.", "The remaining notes are on the crystal's structure and ground state.", "In our tests on thirteen oxides of pentavalent V, the gap in r²SCAN was from 13% narrower than the measured one to 30% wider, and more often wider."], "caution": "Some of these results are doubtful; see the notes after them.", "values": {"host_band_gap_eV": 3.95, "stable_charges": [4, 2, 1, 0, -2], "transition_levels": [{"charges": "+4/+2", "above_valence_band_eV": null, "below_conduction_band_eV": null}, {"charges": "+2/+1", "above_valence_band_eV": 1.05, "below_conduction_band_eV": 2.9}, {"charges": "+1/0", "above_valence_band_eV": 1.13, "below_conduction_band_eV": 2.83}, {"charges": "0/-2", "above_valence_band_eV": 2.8, "below_conduction_band_eV": 1.16}], "formation_energy_with_fermi_level_at_valence_band_top_eV": {"+4": null, "+3": null, "+2": -1.1, "+1": -0.05, "0": 1.08, "-1": 4.3, "-2": 6.67}, "formation_energy_with_fermi_level_in_mid_gap_eV": 1.08, "growth_for_these_energies": {"chemical_potentials_from_elements_at_0_K_eV": {"O": 0.0}, "in_equilibrium_with": ["solid LaVO₄ from the Materials Project", "solid V₂O₅ from our own calculations"]}, "unpaired_electrons": {"+4": 2, "+2": 0, "+1": 1, "0": 0, "-2": 0}, "capture_of_a_carrier": {"charge_before": -2, "captures": "hole", "zero_phonon_line_eV": 2.38, "relaxation_energy_eV": null, "mean_phonon_energy_meV": null, "huang_rhys_factor": null, "classical_barrier_to_nonradiative_capture_eV": null, "emission_peak_if_radiative_eV": null, "emission_width_at_300_K_eV": null}}, "structure": {"cell": {"a": 7.105, "b": 14.63, "c": 7.285}, "sites": [["La", "4d", 0.1521, 0.0485, 0.25], ["V", "4c", 0.4726, 0.25, 0], ["V", "4d", 0.1789, 0.7711, 0.25], ["I", "4d", 0.2961, 0.4421, 0.25], ["O", "4c", 0.7442, 0.25, 0], ["O", "4d", 0.0095, 0.6951, 0.25], ["O", "4d", 0.0833, 0.8735, 0.25], ["O", "4d", 0.4619, 0.7768, 0.25], ["O", "4d", 0.4773, 0.9953, 0.25], ["O", "8e", 0.1761, 0.5082, 0.0718], ["O", "8e", 0.3404, 0.1591, 0.0416]], "relaxed_in": "r²SCAN", "starting_structure": "a measured one from the Crystallography Open Database"}, "ground_state": {"method": "r²SCAN", "program": "our DFT code", "energy_above_hull_meV_per_atom": 0, "magnetic_order": "none"}, "notes_on_the_results": {"notes": ["Aligned by the mean electrostatic potential, HSE06's valence-band top lies 0.61 eV below r²SCAN's, and its conduction-band bottom 0.55 eV above r²SCAN's, whose gap is 2.80 eV with the supercell's settings. These values leave out spin–orbit coupling, which hardly changes the ground state's gap. Unless it is said below, a deep level stays put while those edges move, so its depth changes by that edge's shift.", "The formation energies and levels are from single points in our DFT code with r²SCAN, at the same k-point, on the structures that VASP relaxed: the perfect cell's and the defect's at charges of +4, +3, +2, +1, 0, −1 and −2. The elements' energies are our DFT code's too, as the chemical potentials are. The structures, the spins, the orbitals that decide which states count and the relaxation that follows a capture are VASP's. So are r²SCAN's own gap and band edges above, and the energy by which the perfect crystal traps a carrier, which therefore compares only roughly with the energies here.", "The level (0/−2) takes more than one electron at once (negative U), and there the charge −1 lies 0.42 eV higher.", "At a charge of −2, it has 1 V at 1.67 Å, and one O atom has moved 0.8 Å away from it. At a charge of 0, it has 1 O at 1.48 Å. At a charge of +1, with one unpaired electron and 81% of the atoms' spin on two O, it has 1 O at 1.35 Å. At a charge of +2, it has 2 O at 1.39 to 1.51 Å, and one O atom has moved 0.8 Å towards it. At a charge of +4, with two unpaired electrons and 89% of the atoms' spin on two O, it has 1 O at 1.25 Å, and one I atom has moved 0.9 Å away from it.", "By these energies the crystal can't form from I₂ and O₂ at 1000 K and 1 bar (−1.06 eV for I and −1.10 eV for O), so the growth that needs the least of those gases is taken, whether or not it is the best.", "At a charge of −2 the defect can capture a hole from the valence-band top, which frees 2.38 eV. The energy that the atoms then give to phonons is uncertain, since before they move the captured carrier may lie partly in a band, so it isn't given, and nor is what follows from it. Any error in HSE06's gap passes into these energies. This capture is at the level (−1/−2), 2.38 eV above the valence-band top and 1.58 eV below the conduction-band bottom. That isn't among the levels above, since the state at a charge of −1 misses being stable by 0.42 eV where it comes nearest. In that state, with one unpaired electron and 85% of the atoms' spin on two O, it has 1 V at 1.74 Å, 1 O at 2.05 Å and 1 La at 2.61 Å, and one O atom has moved 1.1 Å away from it. The hole is taken from its band's edge, though by this method it first traps itself in this crystal, by 0.57 eV, which would lower the zero-phonon line by as much.", "Not every starting structure settled in the search for a distortion that traps a hole at a charge of −2, so a lower state at a charge of −1 may have been missed.", "These further numbers aren't settled. At a charge of −1 the search for a trapped hole found one that is bound by 2.01 eV, but its level reached the gap's other edge, where this method can't follow it. The distortion that traps the hole costs 1.04 eV, so that its light would peak at 0.91 eV.", "With the Fermi level near enough to the valence-band top, or less than 0.62 eV below the conduction-band bottom, its energy may be below zero, and if so it would form until it had pushed the Fermi level back.", "The charge +1 is stable by only 0.04 eV, which is within this method's error, so it may not be stable at all. Each charge's spin was chosen at a k-point that splits degenerate levels, and in PBEsol unless another came close there, so a higher one may be the true one. Only its likeliest places were calculated, so a lower one may have been missed. Only the nearest neighbours are listed, so longer bonds may be left out. In such a compound of V, HSE06's gap may be too wide as well as too narrow, and the levels' depths err with it. The edges' error also passes into the formation energies of charged states, and of those with a shallow or localised carrier.", "At one or more charges, the potentials at the distant atoms, on which the correction for the supercell's size is aligned, disagree among themselves. So that correction is unusually uncertain there, and the values that it's likeliest to spoil aren't given."]}, "run_times": {"this_property": ["Our DFT code, r²SCAN single point (52 atoms, 18 k-points): 28 s on 4 vCPUs (AMD EPYC).", "Our DFT code, HSE06 single point with band energies (52 atoms, 18 k-points, bands at 1 k-point): 7.7 min on 32 vCPUs (AMD EPYC).", "Our DFT code, r²SCAN single point with band energies (52 atoms, 24 k-points, bands at 4 k-points): 16 s on 16 vCPUs (AMD EPYC).", "Our DFT code, r²SCAN DFPT Γ-point phonons, permittivity and Born charges with their ground state (52 atoms, 24 k-points, further k-points of its own for the field's response): 6.4 min on 16 vCPUs (AMD EPYC).", "pydefect, finite-size charge corrections, 37 runs: 2 to 7 s each on 4 vCPUs, summing to 1.8 min.", "Our DFT code, r²SCAN single point, 8 runs (1 k-point): from 61 s (104 atoms) to 3.6 min (105 atoms, spin-polarised, charged cell) on 4 vCPUs (Intel Xeon), summing to 20 min.", "Its runs, timed or not, include those on the perfect crystal, and any on an element, but not those behind its hull of competing phases."]}}